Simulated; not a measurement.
{"step": "Ge–H + H′₂ → Ge–H′ + HH′", "site": "a dangling bond on Ge, backed by three Ge", "place": "0.9 Å into the Ge from interface 1, Ge(001) under GeO₂", "stack": "GeO₂ on Ge(001)", "series": ["a molecule that takes the H off one passivated site (at H98, a dangling bond on Ge, backed by three Ge) in a stack of GeO₂ on Ge(001), by the molecule", "the step X–H + H′₂ → X–H′ + HH′ (X is the site's own atom), at the dangling bonds in a stack of GeO₂ on Ge(001)"], "model": "The clean cell has 193 atoms and is 11.4 × 11.4 Å in the plane. It repeats 18 Å of Ge and 11 Å of amorphous GeO₂, with no vacuum. In the plane the Ge has r²SCAN's lattice constant (a = 5.677 Å). The film is one small, fully bonded network of about 3.6 g/cm³, which stands in for the glass. The channel's atoms with one, two and three bonds to O number 4, 4 and 0 at interface 1, and 1, 4 and 3 at interface 2. The cell is one of 48 networks that were annealed by switching bonds under a model of springs, with six H atoms on chosen sorts of site. The learned potential PET-MAD relaxed the lowest, and r²SCAN chose among eight for a low energy, a clean gap, a small field in the channel and a usual density. The cell was aged until 47 anneals and pushes with PET-MAD proposed nothing that r²SCAN put 0.01 eV lower. r²SCAN then relaxed its atoms and its period. A real interface has many local structures, and this is only one.", "method": "Plane-wave PAW DFT in our DFT code, with waves that fade out about a cutoff of 510 eV and end at 561, the one k-point (¼, ¼, ¼) and 0.01 eV of Gaussian smearing. A model of springs sketched routes for this step, with its possible partners and the sides from which they meet. PET-MAD and another learned potential followed those, and proposed 2 routes. The meta-GGA r²SCAN took a single point at each one's top, and relaxed the ends of the lowest 1, with all atoms free in a fixed lattice. It ran a climbing-image nudged elastic band of five inner images on 1 of them. The screened hybrid HSE06 then relaxed that route's ends and band again. The values in the double range-separated hybrid HISS are single points on HSE06's structures. The values in r²SCAN+rVV10 and the GGA RPBE are single points on r²SCAN's structures. The periodic images of each stage's fitted dipole are removed by this study's own model of layered dielectrics. Every functional's start, top and end were solved with a search for lower electronic states. This is one step at one site of one model, and another mechanism can be lower. The energies have no vibrations, tunnelling or temperature.", "known_errors": "Against 10 measured activation energies of H₂'s reaction with dangling bonds and of the H's loss, with zero-point terms, HSE06 was 0.35 eV off on average (16% of their size). That missed our marks, but beat predicting no change between like cases. The others' mean misses were: HISS 0.36 eV (17%), r²SCAN 0.39 eV (18%). At the Si and Ge of a channel, its barriers counted from H₂ in the gas were on average 0.33 eV too low (21%), and its energies to free an H atom 0.48 eV too high (18%). Some of the measured barriers count from H₂ dissolved in the oxide, which could move that first error by 0.1 eV (6%) either way. Those are all in Si, SiGe, SiC or SiO₂, and no other material's, passivant's or step's energy was checked. In 162 cases drawn at random, a wider search from another seed found a top over 0.1 eV lower in r²SCAN for 11, by up to 1.05 eV (65% of its barrier). In 124 cases, VASP's r²SCAN barrier on the same structures differed by 0.01 eV on average (0.9%).", "conventions": "The reaction energy is the end's less the start's. Each is this route's own local minimum, with the reactants or the products side by side, and their lowest form can lie well under it. Atoms keep their numbers in the clean stack, but for added ones and the site's own H, which follow those, and z runs across the layers. Each near atom is given in one periodic image, so a bond may cross the cell's edge. An IAO charge is an atom's charge in our DFT code's intrinsic atomic orbitals.", "bonds_in_HSE06": {"broken": ["Ge93–H194", "H195–H196"], "formed": ["Ge93–H195", "H194–H196"]}, "barrier_eV": {"HSE06": 2.91, "HISS": 3.14, "r²SCAN": 2.88, "r²SCAN+rVV10": 2.87, "RPBE": 2.72}, "reverse_barrier_eV": {"HSE06": 2.96, "HISS": 3.18, "r²SCAN": 2.9, "r²SCAN+rVV10": 2.89, "RPBE": 2.86}, "reaction_energy_eV": {"HSE06": -0.06, "HISS": -0.04, "r²SCAN": -0.03, "r²SCAN+rVV10": -0.02, "RPBE": -0.13}, "eV over the neutral passivated site alone and H₂ in the gas": {"start": {"HSE06": 0.24, "HISS": 0.19, "r²SCAN": 0.14, "r²SCAN+rVV10": 0.03, "RPBE": 0.51}, "top": {"HSE06": 3.14, "HISS": 3.32, "r²SCAN": 3.02, "r²SCAN+rVV10": 2.9, "RPBE": 3.23}, "end": {"HSE06": 0.18, "HISS": 0.15, "r²SCAN": 0.11, "r²SCAN+rVV10": 0.01, "RPBE": 0.38}}, "agreement_of_the_functionals": {"spread_of_the_barrier": "0.42 eV, or 14% of HSE06's barrier", "all_give_the_reaction_energy_one_sign": true}, "paths": {"HSE06": {"distance_along_it_angstrom": [0.0, 0.96, 1.88, 3.4, 4.77, 6.08, 7.38], "uncorrected_energy_eV": [0.0, 0.09, 0.34, 2.91, 0.37, 0.04, -0.06], "lengths_angstrom": {"Ge93–H194": [1.53, 1.53, 1.53, 1.78, 2.71, 3.17, 3.5], "Ge93–H195": [3.25, 3.11, 2.76, 1.8, 1.53, 1.52, 1.53], "H194–H196": [2.38, 2.01, 1.91, 1.09, 0.74, 0.74, 0.74], "H195–H196": [0.74, 0.74, 0.74, 1.08, 1.94, 2.05, 2.28]}}, "r²SCAN": {"distance_along_it_angstrom": [0.0, 1.05, 2.66, 4.11, 5.43, 6.71, 8.04], "uncorrected_energy_eV": [0.0, 0.0, 0.38, 2.88, 0.44, 0.08, -0.03], "lengths_angstrom": {"Ge93–H194": [1.52, 1.52, 1.53, 1.78, 2.7, 3.1, 3.49], "Ge93–H195": [3.28, 2.93, 2.76, 1.8, 1.53, 1.52, 1.52], "H194–H196": [2.4, 2.54, 1.92, 1.08, 0.74, 0.74, 0.74], "H195–H196": [0.74, 0.74, 0.74, 1.09, 1.93, 2.12, 2.3]}}}, "hydrogen's_vibrations_in_r²SCAN": {"moving_atoms_with_all_others_held": ["H194", "H195", "H196"], "harmonic_modes_per_cm": {"start": [309, 362, 373, 468, 514, 553, 626, 2115, 4374], "top": ["2038i", 336, 412, 510, 1072, 1135, 1395, 1739, 1833], "end": [179, 233, 272, 346, 414, 554, 606, 2117, 4426]}, "zero_point_energy_to_add_eV": {"barrier": {"H": -0.078, "D": -0.055}, "reverse_barrier": {"H": -0.044, "D": -0.031}, "reaction_energy": {"H": -0.034, "D": -0.024}}}, "rates": {"about": "Estimates as (kT/h) exp(−barrier/kT), with any zero-point term above, and with no entropy or tunnelling. They are for atoms that already lie as at that end, so the supply of a reactant isn't in them. A barrier under 0.15 eV has none, nor has a path with no top between its ends, or an end that is held or that lies over a dip. The isotope ratio is from the harmonic partition functions of the modes above. An error of 0.1 eV is a factor of 18 at 125 °C, and of 6 at 400 °C.", "forward at 125 °C": {"log10_per_second": {"HSE06": -22.9, "HISS": -25.8, "r²SCAN": -22.5, "r²SCAN+rVV10": -22.4, "RPBE": -20.5}, "spread_in_decades": 5.3, "rate_over_that_with_D_for_every_moving_H": 3.2}, "forward at 400 °C": {"log10_per_second": {"HSE06": -8.1, "HISS": -9.8, "r²SCAN": -7.8, "r²SCAN+rVV10": -7.8, "RPBE": -6.6}, "spread_in_decades": 3.2, "rate_over_that_with_D_for_every_moving_H": 2.5}, "reverse at 125 °C": {"log10_per_second": {"HSE06": -24.0, "HISS": -26.8, "r²SCAN": -23.2, "r²SCAN+rVV10": -23.1, "RPBE": -22.7}, "spread_in_decades": 4.1, "rate_over_that_with_D_for_every_moving_H": 2.9}, "reverse at 400 °C": {"log10_per_second": {"HSE06": -8.7, "HISS": -10.3, "r²SCAN": -8.2, "r²SCAN+rVV10": -8.2, "RPBE": -7.9}, "spread_in_decades": 2.4, "rate_over_that_with_D_for_every_moving_H": 2.4}}, "electrons_in_HSE06": {"gap of Ge, eV": 0.67, "start": {"iao_charges": {"H194": 0.0, "H195": 0.01, "H196": -0.01, "Ge93": 0.02}}, "top": {"iao_charges": {"H194": -0.12, "H195": -0.14, "H196": 0.19, "Ge93": 0.23}}, "end": {"iao_charges": {"H194": 0.02, "H195": 0.0, "H196": -0.02, "Ge93": 0.02}}}, "ends_in_HSE06": {"start": [{"atom": "H194", "bonds_angstrom": {"Ge93": 1.526}}, {"atom": "H195", "bonds_angstrom": {"H196": 0.745}}, {"atom": "H196", "bonds_angstrom": {"H195": 0.745}}, {"atom": "Ge93", "bonds_angstrom": {"H194": 1.526, "Ge87": 2.397, "Ge97": 2.444, "Ge82": 2.466}, "bond_angles_degrees": [106.8, 108.5, 108.9, 109.0, 109.8, 113.8]}], "end": [{"atom": "H194", "bonds_angstrom": {"H196": 0.742}}, {"atom": "H195", "bonds_angstrom": {"Ge93": 1.526}}, {"atom": "H196", "bonds_angstrom": {"H194": 0.742}}, {"atom": "Ge93", "bonds_angstrom": {"H195": 1.526, "Ge87": 2.404, "Ge97": 2.442, "Ge82": 2.45}, "bond_angles_degrees": [106.7, 107.4, 109.0, 109.7, 111.3, 112.5]}]}, "near_atoms_in_HSE06_angstrom": {"start": {"H196": [-1.74, 1.06, 0.56], "H195": [-1.47, 1.75, 0.44], "H194": [0.05, -0.05, -0.55], "Ge93": [-0.91, -0.86, -1.42], "O182": [1.47, 1.59, 0.04], "Ge127": [1.34, 2.44, 1.55], "Ge97": [-2.23, -2.24, 0.11], "O133": [1.08, 1.33, 2.86], "O139": [-1.33, 0.06, 3.11], "O134": [-2.97, -0.9, 1.0], "Ge94": [1.98, 2.29, -1.51], "O164": [-0.1, 3.43, 1.34], "O150": [1.48, -3.14, -0.13], "Ge82": [-2.42, 0.65, -2.63], "Ge87": [0.36, -2.13, -3.01], "O183": [-1.42, -3.21, 1.34], "O192": [3.87, -0.46, 0.06], "Ge118": [-2.95, -0.38, 2.65], "Ge112": [-0.36, 1.31, 3.83], "O146": [2.78, -2.12, 2.21], "Ge122": [2.26, -3.57, 1.37], "O170": [-2.47, 3.66, -0.82], "Ge90": [-3.63, 2.43, -1.38], "Ge131": [4.15, -1.18, 1.62], "Ge119": [-1.4, 3.84, 2.45], "O158": [-4.45, 1.91, 0.1], "O135": [-4.01, 0.98, 2.77], "O185": [1.02, -4.5, 2.14], "O144": [-3.03, 3.56, 1.96], "Ge115": [-4.29, 2.37, 1.77]}, "top, those over 0.1 Å from the start": {"H196": [0.0, 0.0, 0.0], "H195": [-0.92, 0.55, -0.08], "H194": [0.62, -0.86, -0.24], "Ge93": [-0.87, -0.84, -1.21], "Ge97": [-2.28, -2.27, 0.19], "O134": [-3.08, -0.96, 1.05], "O164": [-0.2, 3.32, 1.29], "O150": [1.49, -3.3, -0.14]}, "end, those over 0.1 Å from the start": {"H196": [0.67, -1.11, 1.24], "H195": [-0.05, 0.09, -0.57], "H194": [0.27, -1.05, 1.86], "O164": [-0.22, 3.3, 1.3], "O146": [2.86, -2.21, 2.25]}}, "run_times": ["r²SCAN relaxation in our DFT code (193 atoms): 119 s on 16 vCPUs (AMD EPYC).", "r²SCAN single point with a search for lower states in our DFT code, 4 runs (193 to 195 atoms): 159 to 662 s each on 16 vCPUs (AMD EPYC, Intel Xeon, Intel Xeon 6975P-C).", "sketches of the reaction's routes from a model of springs: 6 s on 2 vCPUs (Intel Xeon).", "searches for saddles and their ends with a learned potential, and not DFT (195 atoms): 40 s on one shared H100.", "r²SCAN single point in our DFT code, 2 runs (195 atoms): 50 to 63 s each on 16 vCPUs (AMD EPYC, Intel Xeon).", "r²SCAN relaxation of a reaction's end in our DFT code, 4 runs (195 atoms): 100 to 282 s each on 16 vCPUs (AMD EPYC 9R45, Intel Xeon, Intel Xeon 6975P-C).", "search of the reaction's routes with the learned potential PET-MAD (195 atoms): 563 s on 16 vCPUs (Intel Xeon).", "r²SCAN elastic band in our DFT code (195 atoms): 1,255 s on 32 vCPUs (AMD EPYC 9755).", "HSE06 relaxation in our DFT code (193 atoms): 317 s on 32 vCPUs (AMD EPYC).", "HSE06 single point with a search for lower states in our DFT code (193 atoms): 48 s on one H200.", "HSE06 relaxation of a reaction's end in our DFT code, 2 runs (195 atoms): 571 to 648 s each on 32 vCPUs (AMD EPYC 9755).", "HSE06 elastic band in our DFT code (195 atoms): 162 s on one H100.", "HSE06 single point with a search for lower states in our DFT code, 3 runs (195 atoms): 43 s each on one H100.", "HISS single point with a search for lower states in our DFT code, 3 runs (195 atoms): 57 to 65 s each on one H100.", "HISS single point with a search for lower states in our DFT code (193 atoms): 60 s on one H200.", "RPBE single point with a search for lower states in our DFT code, 4 runs (193 to 195 atoms): 150 to 298 s each on 16 vCPUs (AMD EPYC, Intel Xeon).", "r²SCAN+rVV10 single point with a search for lower states in our DFT code, 4 runs (193 to 195 atoms): 140 to 335 s each on 16 vCPUs (AMD EPYC, Intel Xeon).", "r²SCAN displacements of hydrogen in our DFT code, 3 runs (195 atoms): 695 to 849 s each on 16 vCPUs (AMD EPYC, Intel Xeon)."]}